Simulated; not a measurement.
{"formula": "YVO4", "space_group": "I4_1/amd", "property": "a calculation that gave no result", "of": {"calculation": "a search for hops corrected by DFT", "settings": {"ion": "O", "by": "vacancy", "directions": 1}}, "method": {"name": "a search for hops corrected by DFT, for the crystal as relaxed in r²SCAN", "program": "UPET 0.3.1, and the DFT code"}, "notes": ["The remaining notes are on the crystal's structure and ground state.", "In our tests on thirteen oxides of pentavalent V, the gap in r²SCAN was from 13% narrower than the measured one to 30% wider, and more often wider."], "caution": "The crystal's structure or ground state is in some doubt; see the notes after the results.", "structure": {"origin_choice": 2, "cell": {"a": 7.129, "c": 6.284}, "sites": [["Y", "4a", 0, 0.75, 0.125], ["V", "4b", 0, 0.25, 0.375], ["O", "16h", 0, 0.066, 0.2014]], "relaxed_in": "r²SCAN", "starting_structure": "a measured one from the Crystallography Open Database"}, "ground_state": {"method": "r²SCAN", "program": "dft", "energy_above_hull_meV_per_atom": 0, "magnetic_order": "none"}, "notes_on_the_results": {"notes": ["No barrier is given for O by vacancies, since DFT moves the saddle's atoms so far from the learned potential's places that it may be another one. The search ran in the learned potential PET-MAD, in a supercell of 48 atoms that repeats every 9.5 Å, with the crystal's lattice held. The vacancy is made by removing O²⁻, against a uniform background charge. Energies are counted from the vacancy's lowest form, and the potential's values, in the same supercell, are in brackets. Those come from structures that the potential relaxed and DFT didn't. The hop calculated in r²SCAN is one of 3.04 Å, with its saddle at 0.01 eV (1.12). The potential's own energies, on structures that it relaxed and DFT didn't, give 1.12 eV in this supercell. Taken as they stand, DFT's give a path in all three directions at 0.01 eV. That figure fails a check, so it may be far off, and doesn't count as a value. The potential's own figures are also in doubt, since the top of a hop that may decide the barrier changes from 1.81 to 0.46 eV between supercells of 48 and 288 atoms. So large a fall of the potential's barrier probably isn't an effect of the cell's size. In 16 of 18 such falls that we tested, the saddle had slid off as it was relaxed again in the larger cell. Within one search, any second potential only recalculates the energies, with no atom moved, and its figures aren't given here.", "The remaining notes are on the crystal's structure and ground state.", "Only estimates put some other structures of this formula higher, so one may still be lower. They rest on stored DFT results in the DFT code's r²SCAN and the DFT code's r²SCAN+rVV10, shifted by a fit to the scale of the DFT code's r²SCAN. Only the shift depends on structures that a learned potential relaxed."]}, "run_times": {"this_calculation": ["The learned potential PET-MAD, relaxations and nudged elastic bands for a vacancy's hops (47 atoms, at least 6 paths, minima and saddles relaxed again with 287 atoms): 20 min on 16 vCPUs (AMD EPYC).", "The learned potential PET-MAD, finite-difference Hessian to precondition DFT's steps, 2 runs (47 atoms): 27 to 28 s each on 4 vCPUs (Intel Xeon).", "r²SCAN single point, 15 runs (47 atoms, 1 k-point, charged cell): 17 to 25 s each on 4 vCPUs (AMD EPYC), summing to 5.0 min.", "Together these used 5.7 vCPU-hours."]}}